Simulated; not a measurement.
{"formula": "K4RhO4", "space_group": "C2/m", "property": "refractive index and optical absorption", "method": {"name": "r²SCAN by independent particles, moved to HSE06's gap, without excitons, local fields, phonons or spin–orbit coupling", "program": "dft", "known_error": "We have no test on magnets, and in our tests on 54 other crystals with direct gaps over 1.2 eV, it missed the refractive index measured below the gap by 3% on average."}, "notes": ["The onsets share the error of HSE06's gap. In our one test on a magnet of a 4d or 5d metal HSE06's gap was about 2 eV wider than the measured one, and in 44 magnetic insulators of 3d metals it missed by 0.7 eV on average.", "The remaining notes are on the crystal's structure and ground state.", "r²SCAN can choose the wrong magnetic order, or give one to a crystal that really has none."], "caution": "Some of these results are doubtful; see the notes after them.", "values": {"refractive_index_at_long_wavelengths": 1.92, "electronic_permittivity": 3.69, "refractive_index_at_589_nm": 2.06, "refractive_index_at_589_nm_by_polarisation": {"at 29° from a": 1.68, "along b": 2.22, "at 44° from c": 2.23}, "birefringence_at_long_wavelengths": 0.408, "birefringence_at_589_nm": 0.552, "abbe_number": null, "onset_of_direct_absorption_at_1_per_μm_eV": 2.89, "onset_above_band_gap_eV": 0.3, "onset_of_direct_absorption_at_10_per_μm_eV": 3.35, "direct_absorption_at_589_nm_per_μm": 0, "efficiency_of_an_ideal_solar_cell_0.5_μm_thick_by_direct_absorption_percent": 7.3}, "structure": {"cell": {"a": 9.029, "b": 6.308, "c": 6.09, "beta": 104.77}, "sites": [["K", "4i", 0.1904, 0, 0.5864], ["K", "4i", 0.3774, 0, 0.1388], ["Rh", "2a", 0, 0, 0], ["O", "8j", 0.108, 0.2134, 0.2008]], "relaxed_in": "r²SCAN", "starting_structure": "a guess, made by putting other elements into another crystal's structure, and relaxing or resizing it with learned potentials"}, "ground_state": {"method": "r²SCAN", "program": "dft", "energy_above_hull_meV_per_atom": 0, "magnetic_order": "antiferromagnetic"}, "notes_on_the_results": {"notes": ["Every transition is moved up by 1.31 eV, which makes the least direct gap 2.59 eV, as in HSE06. That is also its band gap, to within 0.02 eV.", "The transition across r²SCAN's least direct gap is forbidden or nearly so: its Kane energy 2|p|²/m is under 0.01 eV. No transition at that point up to 3.0 eV higher has a mean Kane energy of 1 eV.", "Direct absorption that is under 1 per μm, but can still matter in a thick piece, begins at the least direct gap of 2.59 eV.", "Some polarisation reaches 1 per μm at 2.59 eV, and at 2.93 eV all of them do, a spread of 0.34 eV. The first polarisation lies at 7° from a and the last at 35° from c, 33° apart. In between, the strongest absorption falls back to 0.36 per μm, at 2.80 eV.", "Up to 10 eV, the mean ε₂, smoothed by 0.1 eV, has peaks of 6.9 at 3.5 eV, 4.3 at 4.4 eV, 1.2 at 5.0 eV and 5.3 at 8.3 eV.", "The mean index rises by 0.1634 from 656 to 486 nm, for an Abbe number of 6.5, which doesn't count, since the crystal absorbs at or near those wavelengths.", "Sunlight (AM1.5G) offers 5.2 mA/cm² above the band gap of 2.58 eV, of which a film 500 nm thick on a mirror, with no reflection at its front, absorbs 3.5. With only the radiative loss of a perfect absorber with that gap, a film's efficiency would be 7.3%. That is as uncertain as the absorption near the edge.", "The shift exceeds the gap that it corrects, so the strength of the absorption near the edge is uncertain. Where that absorption is strong, the index is uncertain too, even at long wavelengths. In a magnet one shift for all transitions is crude, and those within an ion's own shell, which colour many such crystals, are missing.", "The remaining notes are on the crystal's structure and ground state.", "Without a U, the gap in r²SCAN of a compound with moments on an open d shell can be several times too narrow.", "The ground state leaves out spin–orbit coupling, which is strong on Rh, and can change or remove the moments, and with them the order and any gap."]}, "run_times": {"this_property": ["HSE06 single point with band energies (18 atoms, 24 k-points, bands at 7 k-points, spin-polarised): 38 s on 16 vCPUs (Intel Xeon).", "r²SCAN single point with independent-particle optics (18 atoms, 120 k-points, 153 bands, k·p interpolation between the k-points, spin-polarised): 86 s on 16 vCPUs (Intel Xeon).", "r²SCAN single point with independent-particle optics (18 atoms, 120 k-points, 1 k-point for the optics, 35 empty bands, spin-polarised): 1.7 min on 16 vCPUs (Intel Xeon).", "Together these used 60 vCPU-minutes."]}}